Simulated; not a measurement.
{"formula": "V2GaN", "space_group": "P6_3/mmc", "property": "altermagnetism and spin splitting", "method": {"name": "r²SCAN", "program": "dft", "known_error": "Its classing of a given order agreed with a second analysis for all 137 antiferromagnets in our tests, so it is as sure as the calculated order and structure."}, "notes": ["The remaining notes are on the crystal's structure and ground state.", "r²SCAN can give a metal moments that are too large, or that the real one lacks, and can choose the wrong order."], "caution": "The crystal's structure or ground state is in some doubt; see the notes after the results.", "structure": {"cell": {"a": 2.876, "c": 13.023}, "sites": [["V", "4f", "1/3", "2/3", 0.587], ["Ga", "2c", "1/3", "2/3", 0.25], ["N", "2a", 0, 0, 0]], "relaxed_in": "r²SCAN", "starting_structure": "a calculated one from the Materials Project"}, "values": {"is_altermagnet": false, "largest_spin_moment_within_a_sphere_μB": 0.81}, "ground_state": {"method": "r²SCAN", "program": "dft", "energy_above_hull_meV_per_atom": 7, "magnetic_order": "antiferromagnetic"}, "notes_on_the_results": {"notes": ["In the calculated order, spins are opposed in 1/3 of the V–V pairs at 2.81 Å and in 2/3 at 2.88 Å. The real crystal's pattern can be another.", "It isn't an altermagnet, since a translation takes one spin's atoms to the other's, which makes the two spins' bands the same at every k-point. None of the orders that were searched is one.", "The remaining notes are on the crystal's structure and ground state.", "In its magnetic order, a distortion strains the crystal by up to 0.3% and shifts atoms by up to 0.01 Å, which is averaged out in the structure that is given."]}}